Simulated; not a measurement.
{"formula": "Y2Rh3IrSi4", "space_group": "P-4m2", "property": "relaxed structure and formation energy", "method": {"name": "r²SCAN", "program": "dft", "known_error": "On alloys and other crystals with few anions or none in our tests, it missed measured formation enthalpies by 0.05 eV per atom and volumes by 1.5% on average. Its competing phases and elements may have used any of our builds. Put on one zero, their energies agreed within 0.13 meV per atom in nine of ten, but about one magnetic run in fifty ended in another state."}, "notes": ["A learned potential took the relaxation's first steps, and DFT finished it. No distortion of lower symmetry was looked for, except any that an order of spins or orbitals brings, so the crystal may be unstable against one.", "The values with spin–orbit coupling rest on a further run, with no atom moved. All the others leave it out.", "The hull is built from a list of measured and predicted phases of these elements, in the same method. Most of those were relaxed by a learned potential and then loosely by DFT, which in a few left the potential's cell as it was.", "In our tests the cohesive energies of 22 transition metals missed by 0.4 eV per atom on average, and a compound carries its elements' errors in proportion.", "The states at the Fermi level are averaged over about 0.1 eV.", "A label such as Rh1 counts that element's sites, in the structure's order.", "The formation energy is relative to hcp Y (ferromagnetic in r²SCAN, unlike the real metal; the moments lower that metal by about 40 meV per Y atom), fcc Rh, fcc Ir and diamond Si."], "structure": {"cell": {"a": 4.099, "c": 9.774}, "sites": [["Y", "2g", 0, 0.5, 0.2553], ["Rh", "1a", 0, 0, 0], ["Rh", "2g", 0, 0.5, 0.6273], ["Ir", "1b", 0.5, 0.5, 0], ["Si", "1c", 0.5, 0.5, 0.5], ["Si", "1d", 0, 0, 0.5], ["Si", "2g", 0, 0.5, 0.8697]], "relaxed_in": "r²SCAN", "before_relaxation": {"source": "a calculated one from the Alexandria database", "space_group": "P-4m2", "cell": {"a": 4.124, "c": 9.822}, "sites": [["Y", "2g", 0, 0.5, 0.2562], ["Rh", "1a", 0, 0, 0], ["Rh", "2g", 0, 0.5, 0.6271], ["Ir", "1b", 0.5, 0.5, 0], ["Si", "1c", 0.5, 0.5, 0.5], ["Si", "1d", 0, 0, 0.5], ["Si", "2g", 0, 0.5, 0.8691]]}}, "values": {"formation_energy_eV_per_atom": -1.128, "energy_above_hull_meV_per_atom": 64, "cohesive_energy_eV_per_atom": 6.16, "band_gap_eV": 0.0, "states_at_fermi_level_per_eV_per_atom": 0.53, "unenhanced_sommerfeld_coefficient_mJ_per_K2_per_mol_of_atoms": 1.24, "density_g_per_cm3": 8.0, "volume_Å3_per_atom": 16.42, "magnetic_order": "none", "formation_energy_with_spin_orbit_eV_per_atom": -1.123, "band_gap_with_spin_orbit_eV": 0.0, "states_at_fermi_level_with_spin_orbit_per_eV_per_atom": 0.53, "dimensions_of_bonding": 3, "is_polar": false, "nearest_neighbours_Å": {"Rh–Si": 2.37, "Ir–Si": 2.41, "Y–Rh": 3.12}, "neighbours": {"Y": "6 Rh (4 at 3.12 and 2 at 3.23 Å), 8 Si at 3.15 Å and 2 Ir at 3.23 Å [1 more Si at 3.77 Å]", "Rh1": "4 Si at 2.41 Å, 4 Ir at 2.90 Å and 4 Y at 3.23 Å", "Rh2": "5 Si (1 at 2.37 and 4 at 2.40 Å) and 4 Y at 3.12 Å", "Ir": "4 Si at 2.41 Å, 4 Rh at 2.90 Å and 4 Y at 3.23 Å", "Si1 and Si2": "4 Rh at 2.40 Å, 4 Si at 2.90 Å and 4 Y at 3.15 Å", "Si3": "3 Rh (1 at 2.37 and 2 at 2.41 Å), 2 Ir at 2.41 Å and 4 Y at 3.15 Å [1 more Y at 3.77 Å]"}, "shortest_distances_of_other_pairs_Å": {"Rh–Rh": 3.82}, "lowest_mixture_of_other_formulas": [{"formula": "YRh2Si2", "space_group": "I4/mmm", "share_of_atoms": 0.5, "formation_energy_eV_per_atom": -1.194, "structure_is_from": "the Materials Project"}, {"formula": "YRhIrSi2", "space_group": "I-4m2", "share_of_atoms": 0.5, "formation_energy_eV_per_atom": -1.19, "structure_is_by_analogy": true}], "energy_above_that_mixture_meV_per_atom": 64}, "notes_on_the_results": {"notes": ["Another structure of this formula, one built by analogy with a form of La₂Rh₃IrGe₄, in space group P-4m2 too but with its atoms arranged differently, lies 64 meV per atom below the crystal. That structure has a formation energy of −1.192 eV per atom and 16.3 Å³ per atom, and is listed with 10 atoms in its primitive cell. On its own mesh of k-points, that structure's gap is zero in r²SCAN.", "No lower state came from starting with parallel or opposed spins."]}, "run_times": {"relaxation_and_ground_state": ["The learned potential PET-MAD, first guess at the structure, which DFT may not use (10 atoms): 14 s on 4 vCPUs (Intel Xeon).", "r²SCAN single point, 11 runs: from 11 s (10 atoms, 196 k-points, light settings) to 56 s (20 atoms, 98 k-points, spin-polarised, light settings) on 4 vCPUs (Intel Xeon), summing to 4.8 min.", "r²SCAN single point (20 atoms, 108 k-points, spin-polarised, light settings): 35 s on 16 vCPUs (Intel Xeon).", "r²SCAN relaxation, 2 runs (10 atoms): 6 s (256 k-points, 5 steps) and 12 s (576 k-points, 4 steps) on 16 vCPUs (Intel Xeon).", "r²SCAN single point with band energies (10 atoms, 256 k-points, bands at 148 k-points): 15 s on 16 vCPUs (Intel Xeon).", "r²SCAN single point with density of states (10 atoms, 147 k-points, 1,176-point k-mesh for the density of states): 20 s on 4 vCPUs (Intel Xeon).", "r²SCAN+SOC single point with density of states (10 atoms, 147 k-points, 1,176-point k-mesh for the density of states): 44 s on 16 vCPUs (Intel Xeon).", "Together these used 51 vCPU-minutes."]}}